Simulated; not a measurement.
{"formula": "MgScGaS4", "space_group": "Pnma", "property": "large polarons", "method": {"name": "r²SCAN, by Fröhlich's model and Feynman's solution of it, from the band masses, the Born charges and the vibrations at Γ", "program": "dft", "known_error": "In our tests on six simple semiconductors and halides, the electrons' coupling lay within 20% of the value that follows from measurements in five (listed by Devreese, arXiv:cond-mat/0004497) and was half of it in CuCl (whose measured phonon we took from memory), and holes, edges of d or f bands and compounds of Pb, Bi or Po weren't tested."}, "notes": ["Masses are in electron masses, at the polar phonons' energy from each band edge, and α is the Fröhlich coupling. The model leaves out short-range forces, which can trap a carrier whatever its α.", "Here k is in the reciprocal vectors of the cell that is given.", "The remaining notes are on the crystal's structure and ground state.", "The gap in r²SCAN is typically 20 to 30% too narrow, by our tests."], "values": {"electron_frohlich_coupling": 1.93, "electron_polaron_binding_meV": 90, "electron_polaron_mass_m_e": 1.9, "hole_frohlich_coupling": 1.64, "hole_polaron_binding_meV": 77, "hole_polaron_mass_m_e": 1.5, "mean_longitudinal_polar_phonon_meV": 46}, "structure": {"cell": {"a": 12.864, "b": 7.454, "c": 6.085}, "sites": [["Mg", "4c", 0.234, 0.25, 0.4941], ["Sc", "4a", 0, 0, 0], ["Ga", "4c", 0.4098, 0.25, 0.9093], ["S", "4c", 0.0731, 0.25, 0.7494], ["S", "4c", 0.4095, 0.25, 0.2781], ["S", "8d", 0.1657, 0.5101, 0.2437]], "relaxed_in": "r²SCAN", "starting_structure": "a calculated one from the Open Quantum Materials Database"}, "ground_state": {"method": "r²SCAN", "program": "dft", "energy_above_hull_meV_per_atom": 0, "magnetic_order": "none"}, "notes_on_the_results": {"notes": ["ε∞ is 5.63 and ε₀ is 12.0, and 1/ε∞ − 1/ε₀, as a mean over directions, is 0.0943. The longitudinal polar modes that screen most lie between 37 and 53 meV.", "Electrons, at a point near k = (0.04, 0, 0.42): the conductivity mass is 1.2, and α uses ⟨√m⟩² = 1.4. Summed over the polar modes, α is 1.93, and with a mean phonon of 45 meV the length √(ħ/2mω) is 7.8 Å. The polaron is bound by 89.9 meV, and its mass is 1.9. With the band's anisotropy, the coupling adds to the polaron's mass, to first order, as α = 2.34 would in a round band. By direction and band, the masses run from about 0.70 to 6.7 or more, so one mass stands for them only roughly. Another valley at Γ, 0.07 eV further from the gap, is left out.", "Holes, at Γ: the conductivity mass is 1.0, and α uses ⟨√m⟩² = 1.0, over 2 bands. Summed over the polar modes, α is 1.64, and with a mean phonon of 46 meV the length √(ħ/2mω) is 9.0 Å. The polaron is bound by 76.8 meV, and its mass is 1.5. With the band's anisotropy, the coupling adds to the polaron's mass, to first order, as α = 2.06 would in a round band. The bands' mixing, which is left out, would make the polaron heavier. By direction and band, the masses run from about 0.26 to 2.3 or more, so one mass stands for them only roughly.", "Each band within 0.12 eV of an edge is calculated out to 0.4 Å⁻¹ from it, and interpolated smoothly between the calculated directions. The conductivity mass is from the carriers' mean squared speed in those bands, by Boltzmann's weights. Their kT is set to two fifths of the phonons' energy, so that a parabolic band's current would be carried at that energy.", "For the coupling and the range of masses, a band is taken as a parabola in each direction, which understates α and the polaron's mass where it flattens further out. Where it doesn't reach the phonons' energy, the parabola is fitted where it comes nearest to that, and is rough. In the coupling, a split-off band counts by its Boltzmann factor at 300 K, or is left out if it's over 0.04 eV away and flat in some direction. A polaron's mass is the conductivity mass times the factor that Feynman's whole solution gives for the ellipsoid that best fits its band."]}, "run_times": {"this_property": ["r²SCAN DFPT Γ-point phonons, permittivity and Born charges with their ground state (28 atoms, 36 k-points, further k-points of its own for the field's response): 6.1 min on 16 vCPUs (Intel Xeon).", "r²SCAN single point with band energies, 2 runs (28 atoms, 18 k-points): 19 s (bands at 56 k-points) and 63 s (bands at 197 k-points) on 16 vCPUs (Intel Xeon).", "r²SCAN single point with band energies, 3 runs (28 atoms, 18 k-points): from 20 s (bands at 1 k-point) to 30 s (bands at 4 k-points) on 4 vCPUs (Intel Xeon), summing to 79 s.", "r²SCAN single point with band energies (28 atoms, 18 k-points, bands at 197 k-points): 29 s on 16 vCPUs (Intel Xeon).", "Together these used 2.2 vCPU-hours."]}}